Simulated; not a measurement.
{"formula": "MgAl2O4", "space_group": "Pnma", "property": "point defect", "of": {"defect": "N on O's site", "site": ["O", "4c", 0.2992, 0.25, 0.8315]}, "method": {"name": "r²SCAN supercell at one k-point, searched from several starting structures in PBEsol, relaxed in VASP, given its energies by single points in our DFT code, corrected for its size, and set against HSE06's band edges", "program": "VASP 6.6.1 for the supercells' structures, with our DFT code for their energies, our DFT code for the band edges and the permittivity, and pydefect 0.10.1 for the correction", "known_error": "Twenty-four acceptors' levels were 0.26 eV from measured ones on average, and mostly too deep; formation energies were 0.5 eV off for Schottky and Frenkel pairs, nearly all in halides, and a like calculation of neutral oxygen vacancies was 0.8 eV off. All those tests but the oxygen vacancies' had VASP's energies for the supercells, and not our DFT code's. The cells weren't relaxed again in our DFT code, which would usually change the energies only slightly. A capture's relaxation and emission peak are more sensitive to that."}, "notes": ["The remaining notes are on the crystal's structure and ground state.", "The measured crystal that matches it was made under high pressure, and may be only metastable at normal pressure.", "A real form can lie above another if it is made at high pressure or temperature. DFT can also misrank two forms, as r²SCAN puts rutile above anatase, and hcp Co above bcc.", "The gap in r²SCAN is typically 20 to 30% too narrow, by our tests."], "caution": "Some of these results are doubtful; see the notes after them.", "values": {"host_band_gap_eV": 7.13, "stable_charges": [1, 0, -1], "transition_levels": [{"charges": "+1/0", "above_valence_band_eV": null, "below_conduction_band_eV": null}, {"charges": "0/-1", "above_valence_band_eV": 2.14, "below_conduction_band_eV": 5.0}], "formation_energy_with_fermi_level_at_valence_band_top_eV": {"+1": null, "0": 2.72, "-1": 4.86}, "formation_energy_with_fermi_level_in_mid_gap_eV": 1.29, "growth_for_these_energies": {"favours_the_defect": "most", "chemical_potentials_from_elements_at_0_K_eV": {"N": -1.03, "O": -4.03}, "in_equilibrium_with": ["the phases into which the crystal would decompose, in its place", "N₂ gas at 1000 K and 1 bar", "solid MgO from the Materials Project", "solid Mg₃Al₁₄O₂₄ from the Materials Project", "solid AlN from the Materials Project"]}, "unpaired_electrons": {"+1": null, "0": 1, "-1": 0}, "capture_of_a_carrier": {"charge_before": 0, "captures": "electron", "zero_phonon_line_eV": 5.0, "relaxation_energy_eV": null, "mean_phonon_energy_meV": null, "huang_rhys_factor": null, "classical_barrier_to_nonradiative_capture_eV": null, "emission_peak_if_radiative_eV": null, "emission_width_at_300_K_eV": null}}, "structure": {"cell": {"a": 8.661, "b": 2.784, "c": 9.932}, "sites": [["Mg", "4c", 0.2451, 0.25, 0.1524], ["Al", "4c", 0.0585, 0.25, 0.3834], ["Al", "4c", 0.0868, 0.25, 0.8967], ["O", "4c", 0.0883, 0.25, 0.5706], ["O", "4c", 0.2992, 0.25, 0.8315], ["O", "4c", 0.3799, 0.25, 0.5292], ["O", "4c", 0.4638, 0.25, 0.2838]], "relaxed_in": "r²SCAN", "starting_structure": "a measured one from the Crystallography Open Database"}, "ground_state": {"method": "r²SCAN", "program": "our DFT code", "energy_above_hull_meV_per_atom": 90, "magnetic_order": "none"}, "notes_on_the_results": {"notes": ["Charges from +1 to −1 were calculated, in a supercell of 112 atoms whose images lie 10.3 Å apart. There, at one mean-value k-point, away from Γ, VASP relaxed eleven defect structures with PBEsol, and then, with r²SCAN, the best at each charge that the defect held. A relaxation stops, often at its first step in the second functional, once it is predicted to gain under 4 meV more in the first or 8 meV in the second, and that gain is counted. One that runs out of steps may have up to 50 meV left. The size correction (after Kumagai and Oba) uses a static permittivity of 12 to 20 by axis. Of three sites it is on the one that is lowest at a charge of −1, by 0.57 and 0.81 eV in PBEsol. Its other charges were started only there, and on another site its levels may differ. Of the four sites that O has, only three were calculated.", "Aligned by the mean electrostatic potential, HSE06's valence-band top lies 0.88 eV below r²SCAN's, and its conduction-band bottom 0.03 eV above r²SCAN's, whose gap is 6.23 eV with the supercell's settings. Unless it is said below, a deep level stays put while those edges move, so its depth changes by that edge's shift.", "The formation energies and levels are from single points in our DFT code with r²SCAN, at the same k-point, on the structures that VASP relaxed: the perfect cell's and the defect's at charges of +1, 0 and −1. The elements' energies are our DFT code's too, as the chemical potentials are. The structures, the spins, the orbitals that decide which states count and the relaxation that follows a capture are VASP's. So are r²SCAN's own gap and band edges above, and the energy by which the perfect crystal traps a carrier, which therefore compares only roughly with the energies here.", "At a charge of −1, it has 3 Al at 1.90 Å and 2 Mg at 2.17 Å, where O had 3 Al at 1.94 Å and 2 Mg at 2.29 Å. At a charge of 0, with one unpaired electron and 70% of the atoms' spin on one N, it has 3 Al at 1.94 to 2.07 Å and 2 Mg at 2.30 Å, where O had 3 Al at 1.94 Å and 2 Mg at 2.29 Å. At a charge of +1, with two unpaired electrons and 53% of the atoms' spin on one N, it has 3 Al at 1.95 to 2.12 Å and 2 Mg at 2.42 Å, where O had 3 Al at 1.94 Å and 2 Mg at 2.29 Å.", "These energies put the crystal 49 meV per atom above its competing phases of other formulas, so it is taken as level with them, which narrows the chemical potentials' range or fixes them.", "At a charge of 0 the defect can capture an electron from the conduction-band bottom, which frees 5.00 eV. The energy that the atoms then give to phonons is too sensitive to the small forces that were left on the initial structure, so it isn't given, and nor is what follows from it. Any error in HSE06's gap passes into these energies.", "N₂ and O₂ are taken as no richer than at 1000 K and 1 bar, and all else is at 0 K. With the Fermi level less than 2.28 eV below the conduction-band bottom its energy is below zero, so it would form until it had pushed the Fermi level back.", "By this method, the last hole at a charge of +1 is bound hardly more deeply, if at all, than one that traps itself in the perfect crystal, which gains 1.00 eV with its self-interaction avoided. So it may belong or pass to the host, and that charge may not be stable. Each charge's spin was chosen at a k-point that splits degenerate levels, and in PBEsol unless another came close there, so a higher one may be the true one. Only the nearest neighbours are listed, so longer bonds may be left out. HSE06 often makes so wide a gap too narrow, by a few tenths of an eV or, in the widest, by over 2 eV, so levels may lie further from one edge or both than is given, and one just inside the true gap may be missed. The edges' error also passes into the formation energies of charged states, and of those with a shallow or localised carrier.", "With two or more holes, this defect may have a lower structure than the search found, since the atoms around it can then bond or move in more ways than were tried. So the values that this is likeliest to change aren't given, and the others are for the structures that were found.", "The remaining notes are on the crystal's structure and ground state.", "The crystal lies 90 meV per atom above another structure of this formula, a measured one (COD 9005807) in space group Fd-3m."]}, "run_times": {"this_property": ["Our DFT code, r²SCAN single point, 5 runs: from 9 s (28 atoms, 40 k-points) to 71 s (112 atoms, 1 k-point, spin-polarised) on 4 vCPUs, summing to 3.5 min.", "Our DFT code, HSE06 single point (28 atoms, 24 k-points): 32 s on 16 vCPUs (AMD EPYC).", "Our DFT code, r²SCAN single point with band energies (28 atoms, 108 k-points, bands at 4 k-points): 39 s on 4 vCPUs (Intel Xeon).", "Our DFT code, r²SCAN DFPT Γ-point phonons, permittivity and Born charges with their ground state (28 atoms, 40 k-points, further k-points of its own for the field's response): 45 s on 16 vCPUs (AMD EPYC).", "pydefect, finite-size charge corrections, 13 runs: 2 to 3 s each on 4 vCPUs, summing to 28 s.", "Its runs, timed or not, include those on the perfect crystal, and any on an element, but not those behind its hull of competing phases."]}}